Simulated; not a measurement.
{"formula": "LiCu2F5", "space_group": "Cmcm", "property": "refractive index and optical absorption", "method": {"name": "r²SCAN by independent particles, moved to HSE06's gap, without excitons, local fields, phonons or spin–orbit coupling", "program": "dft", "known_error": "We have no test on magnets, and in our tests on 54 other crystals with direct gaps over 1.2 eV, it missed the refractive index measured below the gap by 3% on average."}, "notes": ["The onsets share the error of HSE06's gap. In our tests on 44 magnetic insulators of 3d metals, HSE06 missed the measured gap, mostly an edge of absorption, by 0.7 eV on average, and was usually too wide.", "The remaining notes are on the crystal's structure and ground state.", "r²SCAN can choose the wrong magnetic order, or give one to a crystal that really has none."], "caution": "Some of these results are doubtful; see the notes after them.", "structure": {"cell": {"a": 3.802, "b": 10.285, "c": 9.775}, "sites": [["Li", "4c", 0, 0.1968, 0.25], ["Cu", "8f", 0, 0.1342, 0.5717], ["F", "4c", 0, 0.7839, 0.25], ["F", "8f", 0, 0.0753, 0.1095], ["F", "8f", 0, 0.3385, 0.0757]], "relaxed_in": "r²SCAN", "starting_structure": "a calculated one from the Materials Project"}, "values": {"refractive_index_at_long_wavelengths": 1.51, "electronic_permittivity": 2.29, "refractive_index_at_589_nm": 1.53, "refractive_index_at_589_nm_by_polarisation": {"along a": 1.62, "along b": 1.44, "along c": 1.53}, "birefringence_at_long_wavelengths": 0.158, "birefringence_at_589_nm": 0.179, "abbe_number": 38, "onset_of_direct_absorption_at_1_per_μm_eV": 4.76, "onset_above_band_gap_eV": 0.06, "onset_of_direct_absorption_at_10_per_μm_eV": 5.37, "direct_absorption_at_589_nm_per_μm": 0, "efficiency_of_an_ideal_solar_cell_0.5_μm_thick_by_direct_absorption_percent": 0.0}, "ground_state": {"method": "r²SCAN", "program": "dft", "energy_above_hull_meV_per_atom": 49, "magnetic_order": "antiferromagnetic"}, "notes_on_the_results": {"notes": ["Every transition is moved up by 3.28 eV, which makes the least direct gap 4.73 eV, as in HSE06. The band gap in HSE06 is 4.70 eV, and without phonons nothing is absorbed between the two.", "The transition across r²SCAN's least direct gap is forbidden or nearly so: its Kane energy 2|p|²/m is under 0.01 eV. No transition at that point up to 3.0 eV higher has a mean Kane energy of 1 eV.", "The polarisations' onsets lie close together: their spread, from where one reaches 1 per μm to where all do, is 0.05 eV.", "Up to 12 eV, the mean ε₂, smoothed by 0.1 eV, has 5 peaks, of which the lowest in energy and the most prominent are 0.39 at 4.9 eV, 1.6 at 5.5 eV, 2.1 at 6.2 eV and 1.3 at 8.7 eV.", "The shift exceeds the gap that it corrects, so the strength of the absorption near the edge is uncertain. Where that absorption is strong, the index is uncertain too, even at long wavelengths. In a magnet one shift for all transitions is crude, and those within an ion's own shell, which colour many such crystals, are missing.", "The order of its spins splits polarisations that the given structure makes alike, so the spread of the onsets is unsure, and the birefringence may owe something to that order.", "The remaining notes are on the crystal's structure and ground state.", "Without a U, the gap in r²SCAN of a compound with moments on an open d shell can be several times too narrow."]}, "run_times": {"this_property": ["HSE06 single point with band energies (32 atoms, 24 k-points, bands at 6 k-points, spin-polarised): 51 s on 16 vCPUs (AMD EPYC).", "r²SCAN single point with independent-particle optics (32 atoms, 108 k-points, 239 bands, k·p interpolation between the k-points, spin-polarised): 3.0 min on 16 vCPUs (Intel Xeon).", "r²SCAN single point with independent-particle optics (32 atoms, 108 k-points, 1 k-point for the optics, 40 empty bands, spin-polarised): 40 s on 16 vCPUs (Intel Xeon).", "Together these used 72 vCPU-minutes."]}}